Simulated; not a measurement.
{"what": "Modifying a surface, as before an etch: added HF, on AlN(10-10), with one OH on each top Al and one H on each top N", "coverage": "6 HF molecules in the cell, which is 6.5 per nm², or 1 for each (1×1) cell of the unreconstructed face", "series": "The coverage changes, through 1, 2, 4, 6 and 8 in the cell.", "method": "Plane-wave PAW DFT in our DFT code, with a smooth cutoff centred on 570 eV, a Γ-centred 2×2 mesh, a dipole correction, and Gaussian smearing of 0.02 eV, extrapolated to zero. Slabs and gases were relaxed in r²SCAN+rVV10. RPBE, rev-vdW-DF2 and HSE06 are single points on the r²SCAN+rVV10 structures and lattice, and of those only rev-vdW-DF2 has dispersion. The cell keeps the untreated lattice, so a modified layer can be strained. Energies have no zero-point, thermal or spin–orbit terms, and none is a barrier. Each slab's energy had a search for lower electronic states, spin-polarised ones included (a lighter one in HSE06). Each gas is the lowest of a few shapes, in each functional's own lowest spin, which needn't be the measured ground state.", "starting_surface": "Al₄₈H₂₄N₄₈O₁₂, over 92.6 Å². The slab was cut from the bulk crystal, with 4 bilayers and the same ending on its back. That and the lowest 2 bilayers are held. The best arrangements from annealing with the learned potential PET-MAD-S were at most 0.01 eV lower in DFT.", "search": "Basin hopping with short anneals, on the learned potentials PET-MAD-XS and PET-MAD-S (1.6), which have no spin, tried 20,342 structures, with the added atoms on the surface, in its bonds and beneath it. From the lowest, 200 more were tried on another learned potential. The lowest structures at a neighbouring coverage (after a further search) and with other added elements were also tried here, first on a learned potential. The surface's own atoms could move, but none was added or lost. A structure didn't count if a molecule had come off (but for a hydride that hydrogen bonds hold), if two like added atoms had bonded, if one lay among the held atoms, or if it stood over 6 Å above the starting top. DFT calculated 20 of them and relaxed 20, with PET-MAD-S choosing the optimiser's steps. The lowest in this cell needn't be the real surface's form, nor one that it can reach.", "known_errors": "This surface's values haven't been checked against measurements. On elemental metals, r²SCAN+rVV10 overbound 14 measured adatoms by a mean 12% of their bonds (0.41 eV), and RPBE erred by 5%. Against nine measured enthalpies of reactions among main-group gases, the bare electronic energies were off by a mean 2% (0.16 eV) in r²SCAN+rVV10, 8% in RPBE, 5% in rev-vdW-DF2 and 2% in HSE06. Against four of tungsten's fluorides, which also lack spin–orbit coupling, r²SCAN+rVV10 overbound by a mean 7% (0.9 eV). Removal energies haven't been checked against measurements, and aren't etch rates. They can jump by several eV between coverages, with how well the hole heals. Of about 1,600 whose remaining atoms another calculation also reached, a fifth were over 10% lower with the rest in its lowest known form. RPBE's removal energies can be far below the others'. In one test each on Si, TiN and HfO₂, relaxing the slabs in RPBE at its own volume raised them by 1, 5 and 19% (up to 0.65 eV), which closed under a fifth of that difference. A second search, twice as hard and from another seed, ended over 0.05 eV a cell above or below the first in 3 of 78 plain overlayers, and in 33 of 76 rebuilt layers. Those 33 differed by a median 3% of the mean reaction energy (0.04 eV), and four by over 10%. On the same structures and one k-point, VASP differed from our DFT code by a mean 0.7% in both 173 reaction energies (0.01 eV) and 100 removal energies (0.03 eV). Lower structures can still have been missed. A rebuilt layer's shift of levels depends on the structure that its search ended in, which all the methods share. In 76 such layers a second search moved it by a mean 22% (0.24 eV) in r²SCAN+rVV10, and by up to 2 eV, with a change of sign. It moved 78 plain overlayers' shifts by a mean 4%, and seven of those by 0.05 to 0.5 eV.", "lowest_structure_in_r²SCAN+rVV10": "Back bonds broken in the cell: 16 (16 of them to the starting surface's bridging OH, NHₓ or F). Added atoms that lie beneath a neighbour, other than H on N, O or a halogen: 0. Still whole: 0 of the 6 HF. Formed, and still on the surface: 6 NH₃ (2 bonded to an atom of the surface).", "reaction_energies_eV (negative is downhill)": [{"reaction": "HF(g) → HF(surface, split or whole)", "methods_on_its_sign": "they agree", "mean_from_4_to_6_in_the_cell": {"r²SCAN+rVV10": -1.76, "RPBE": -1.49, "rev-vdW-DF2": -1.67, "HSE06": -1.63}}], "taking_off_an_atom": {"about": "The energy to take one atom of the surface into the gas, alone or with ligands from within 5 Å. PET-MAD-S ranked up to 12 unlike atoms that have enough within that reach, mostly with only their own and the nearest others, and DFT relaxed what the easiest of those left behind. That had no further search, so each value is an upper bound on its reaction's energy in this cell. A lone atom was taken from a modified site. Bonds and moves are net changes, since a like atom can drop into the hole. Only these products were tried.", "from_this_surface": [{"leaves_as": "AlF₃(g)", "its_unpaired_electrons_in_r²SCAN+rVV10": 0, "energy_eV": {"RPBE": 2.38, "rev-vdW-DF2": 3.52, "HSE06": 3.33}, "methods_on_the_sign": "they agree", "bonds_cut": {"Al–N": 2, "Al–O": 1, "Al–F": 2}, "its_ligands": "It had 3 of its 3 ligands already.", "atoms_tried": 7, "largest_move_of_the_rest_Å": 1.62}, {"leaves_as": "NH₃(g)", "its_unpaired_electrons_in_r²SCAN+rVV10": 0, "energy_eV": {"RPBE": 0.15, "rev-vdW-DF2": 0.46, "HSE06": 0.33}, "methods_on_the_sign": "they agree", "its_ligands": "It had 3 of its 3 ligands already.", "atoms_tried": 6, "largest_move_of_the_rest_Å": 0.34}]}, "the_modified_layer": {"about": "All in r²SCAN+rVV10, as means over each group. For the surface's own atoms, two numbers are the values before and after the modification. Bonds are judged by distance. A back bond joins two of the starting surface's atoms, other than H and terminal groups, and counts as broken once it's 25% longer or another atom has gone into it. ICOHP (more negative for a stronger covalent bond, and not a bond energy) and the bond order ICOBI come from our DFT code's own, still provisional projection, and compare only between bonds of the same elements. Bader's charges are left out where their basins are in doubt. Löwdin's depend on the projection, and show only trends. The starting surface already has atoms like the added ones, so which count as added, here and in the structure, goes only by matching their places, and differs from the net change. That also counts any contact that has only slipped across our limit for a bond, with hardly a move.", "added_atoms": [{"atoms": "4 F, bonded to 1 Al", "height_over_those_Å": 1.43, "Bader_charge_e": -0.89, "Löwdin_charge_e": -0.55, "F–Al": {"length_Å": 1.719, "range_Å": [1.68, 1.76], "ICOHP_eV": -6.92, "ICOBI": 0.53}}, {"atoms": "2 F, bonded to 2 Al", "height_over_those_Å": 1.05, "Bader_charge_e": -0.91, "F–Al": {"length_Å": 1.915, "range_Å": [1.87, 1.97], "ICOHP_eV": -4.3, "ICOBI": 0.31}}, {"atoms": "6 H, bonded to 1 N", "height_over_those_Å": 0.76, "Bader_charge_e": 0.37, "Löwdin_charge_e": 0.32, "H–N": {"length_Å": 1.017, "ICOHP_eV": -8.79, "ICOBI": 0.88}}], "net_change_in_the_count_of_H_atoms, by_their_bonds_to_atoms_other_than_H": {"H on N": 12, "H on O": -6}, "lowest_and_highest_added_atom_over_the_starting_top_Å": [-0.88, 2.06], "mean_distance_to_the_nearest_like_added_atom_Å": {"F": 2.71, "H": 2.64}, "the_surface's_atoms": [{"atoms": "1 Al, bonded to 1 F of the added atoms", "rise_Å": -0.08, "Bader_charge_e": [2.52, 2.55], "change_of_Löwdin_charge_e": 0.09, "back_bonds_an_atom": {"before": 3.0, "kept": 2.0, "broken": 1.0}, "kept_back_bonds": {"to": "N", "length_Å": [1.891, 1.874], "ICOHP_eV": [-5.44, -5.68], "ICOBI": [0.586, 0.609]}}, {"atoms": "2 Al, bonded to 2 F of the added atoms", "rise_Å": 0.16, "Bader_charge_e": [2.52, 2.57], "change_of_Löwdin_charge_e": 0.09, "back_bonds_an_atom": {"before": 3.0, "kept": 2.0, "broken": 1.0}, "kept_back_bonds": {"to": "N", "length_Å": [1.891, 1.971], "ICOHP_eV": [-5.44, -4.96], "ICOBI": [0.586, 0.537]}}, {"atoms": "1 Al, bonded to 3 F of the added atoms", "rise_Å": 0.28, "Bader_charge_e": [2.52, 2.6], "change_of_Löwdin_charge_e": 0.11, "back_bonds_an_atom": {"before": 3.0, "kept": 2.0, "broken": 1.0}, "kept_back_bonds": {"to": "N", "length_Å": [1.891, 2.044], "ICOHP_eV": [-5.44, -4.32], "ICOBI": [0.586, 0.443]}}, {"atoms": "4 lifted N, bonded to 1 H of the added atoms", "rise_Å": 2.84, "Bader_charge_e": [-2.09, -1.21], "change_of_Löwdin_charge_e": 0.2, "back_bonds_an_atom": {"before": 3.0, "kept": 0.2, "broken": 2.8}, "kept_back_bonds": {"to": "Al", "length_Å": [1.896, 1.906], "ICOHP_eV": [-5.42, -5.38], "ICOBI": [0.558, 0.562]}}, {"atoms": "1 lifted N, bonded to 2 H of the added atoms", "rise_Å": 3.49, "Bader_charge_e": [-2.09, -1.11], "change_of_Löwdin_charge_e": 0.18, "back_bonds_an_atom": {"before": 3.0, "kept": 0.0, "broken": 3.0}}], "broken_back_bonds_in_the_cell": 16, "held_by_hydrogen_bonds_alone": {"NH₃": 4}}, "levels_eV": {"about": "The edges are the highest filled and lowest empty levels on the mesh, from the vacuum over the top face. The whole slab's are often states of its untreated back, so the upper half's take only levels with a third or more of their weight above about the starting slab's middle, and can jump by 1 eV or more as a level crosses that share. They are a thin slab's, which may be surface states, and aren't the bulk's ionisation energy or electron affinity.", "edges": {"r²SCAN+rVV10": {"before": {"whole_slab": [-6.93, -1.84], "upper_half": [-6.93, -1.84]}, "after": {"whole_slab": [-5.49, -0.7], "upper_half": [-5.49, -0.7]}}, "HSE06": {"before": {"whole_slab": [-7.52, -1.68], "upper_half": [-7.52, -1.68]}, "after": {"whole_slab": [-6.1, -0.7], "upper_half": [-6.1, -0.7]}}}, "rise_of_the_vacuum_level_over_the_held_atoms'_potential": {"RPBE": -1.44, "rev-vdW-DF2": -1.41, "HSE06": -1.44}}, "other_structures": {"others_that_r²SCAN+rVV10_relaxed_to_within_0.01_to_0.2_eV_a_cell": 6}, "structure": {"about": "Relaxed in r²SCAN+rVV10, in Cartesian Å, and without its 90 deepest atoms.", "cell": [[10.556, 0.0, 0.0], [-4.685, 8.773, 0.0], [0.0, 0.0, 33.0]], "added": ["H 5.49 3.11 17.38", "H 8.17 4.43 17.34", "H 3.05 6.99 17.12", "H -4.38 8.65 17.12", "H -0.83 4.70 16.96", "H -2.16 6.19 15.43", "F 0.85 2.71 14.82", "F 0.43 8.07 14.80", "F 5.86 5.62 14.75", "F 8.65 0.27 14.52", "F 6.41 1.36 14.44", "F 8.97 2.74 14.44"], "others": ["N -1.76 4.65 16.57", "N 5.45 3.27 16.38", "H 5.98 4.10 16.15", "N 2.80 6.91 16.14", "N 0.50 0.04 16.14", "H 0.78 1.01 16.04", "H 1.85 7.24 16.04", "H -1.77 3.85 15.94", "H 5.90 2.48 15.91", "H 5.48 8.76 15.64", "H 3.36 7.60 15.64", "H 3.01 5.23 15.44", "H -2.93 7.69 15.44", "H 3.94 3.84 15.42", "H 2.29 3.72 15.33", "H -1.26 7.56 15.33", "N 3.09 4.27 15.00", "N -2.14 7.14 15.00", "Al 7.99 1.50 13.45", "Al 5.38 0.14 13.33", "Al 0.03 2.92 13.32", "Al 2.91 4.40 13.11", "Al -2.14 7.34 13.11", "Al 5.69 5.83 13.09", "O -0.65 4.60 12.91", "O 4.36 1.63 12.91", "O 2.09 6.01 12.89", "O 1.66 0.14 12.89", "O 7.13 3.12 12.81", "O 4.85 7.38 12.79", "N 1.79 3.13 12.31", "N -0.47 7.56 12.31", "N 4.58 4.56 12.28", "N 9.66 1.65 12.27", "N 6.95 0.20 12.27", "N -3.20 6.04 12.27", "Al 0.40 5.90 12.22", "Al 2.69 1.49 12.22", "Al 5.47 2.90 12.21", "Al 3.14 7.35 12.21", "Al -2.32 4.38 12.21", "Al 10.52 0.02 12.21"]}, "run_times": ["r²SCAN+rVV10 relaxation of the starting surface in our DFT code, with other functionals' single points (132 atoms): 352 s on 16 vCPUs (AMD EPYC).", "r²SCAN+rVV10 relaxations of a gas in our DFT code, with other functionals' single points, 3 runs (2 to 4 atoms): 56 to 1,851 s each on 8 vCPUs (AMD EPYC).", "r²SCAN+rVV10 relaxations with the treatment undone, in our DFT code (132 atoms): 899 s on 16 vCPUs (AMD EPYC 9755).", "HSE06 single points in our DFT code, from r²SCAN+rVV10's states (132 atoms): 659 s on 32 vCPUs (AMD EPYC 9755).", "basin hopping on the learned potentials PET-MAD-XS and PET-MAD-S (1.6), 4 runs (144 atoms): 2,658 to 4,464 s each on 16 vCPUs (AMD EPYC, Intel Xeon).", "random changes to structures, with no calculation: 10 s on 4 vCPUs (Intel Xeon).", "relaxations with a learned potential, and not DFT, 4 runs (144 atoms): 3 to 30 s each on one shared H100.", "r²SCAN+rVV10 relaxations of a coverage's candidates in our DFT code, with other functionals' single points (144 atoms): 2,230 s on 16 vCPUs (AMD EPYC).", "r²SCAN+rVV10 relaxations of the surfaces that products leave behind, in our DFT code, with other functionals' single points (140 atoms): 1,305 s on 16 vCPUs (Intel Xeon).", "HSE06 single points in our DFT code, from r²SCAN+rVV10's states (144 atoms): 62 s on one H100."]}